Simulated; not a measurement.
{"formula": "SrPdTeO6", "space_group": "P312", "property": "refractive index and optical absorption", "method": {"name": "r²SCAN by independent particles, moved to HSE06's gap, without excitons, local fields, phonons or spin–orbit coupling", "program": "dft", "known_error": "In our tests on 54 crystals with direct gaps over 1.2 eV, it missed the refractive index measured below the gap by 3% on average, while Abbe numbers were about a quarter too high, and absorption near the edge was often only half the measured."}, "notes": ["If p, d or f levels of Te form a band edge, spin–orbit coupling mixes them, which can brighten a weak or forbidden transition, though not one that parity forbids, and can shrink the spread between polarisations.", "If this gap lies between the filled and the empty d levels of Pd, excitations within that shell can absorb light far below it.", "The onsets share the error of HSE06's gap. We have no test on such crystals, and in our tests on nine compounds of Pd, Pt or Ir without moments, none an oxide, fluoride or chloride, HSE06 missed the measured gap by 0.3 eV on average, either way.", "Coordinates of k are in the reciprocal axes of the conventional cell.", "The remaining notes are on the crystal's structure and ground state.", "In our tests on compounds of Rh, Ir, Pd, Pt or Au with oxygen or a halogen, the gap in r²SCAN was typically 30 to 50% narrower than HSE06's, which may itself be too wide."], "values": {"refractive_index_at_long_wavelengths": 2.1, "electronic_permittivity": 4.4, "refractive_index_at_589_nm": 2.19, "refractive_index_at_589_nm_by_polarisation": {"across c": 2.27, "along c": 2.01}, "birefringence_at_long_wavelengths": 0.209, "birefringence_at_589_nm": 0.256, "abbe_number": 15, "onset_of_direct_absorption_at_1_per_μm_eV": 3.58, "onset_above_band_gap_eV": 0.15, "onset_of_direct_absorption_at_10_per_μm_eV": 3.77, "direct_absorption_at_589_nm_per_μm": 0, "efficiency_of_an_ideal_solar_cell_0.5_μm_thick_by_direct_absorption_percent": 1.1}, "structure": {"cell": {"a": 5.193, "c": 5.425}, "sites": [["Sr", "1a", 0, 0, 0], ["Pd", "1d", "1/3", "2/3", 0.5], ["Te", "1f", "2/3", "1/3", 0.5], ["O", "6l", 0.3756, 0.0094, 0.7004]], "relaxed_in": "r²SCAN", "starting_structure": "a calculated one, made by putting other elements into a structure from the Materials Project or the Crystallography Open Database and relaxing it with the learned potential PET-OMat"}, "ground_state": {"method": "r²SCAN", "program": "dft", "energy_above_hull_meV_per_atom": 0, "magnetic_order": "none"}, "notes_on_the_results": {"notes": ["Every transition is moved up by 1.33 eV, which makes the least direct gap 3.46 eV, as in HSE06. The band gap in HSE06 is 3.43 eV, and without phonons nothing is absorbed between the two.", "The transition across r²SCAN's least direct gap, at a point near k = (0.66, −0.33, 0.07), is weak: its Kane energy 2|p|²/m is 0.03 eV, as a mean over polarisations (0.00 across c and 0.08 along c). The first transition at that point whose mean Kane energy is 1 eV or more lies 2.56 eV higher.", "Some polarisation reaches 1 per μm at 3.49 eV, and at 3.63 eV all of them do, a spread of 0.14 eV. By axis, it is first reached at 3.63 eV across c and 3.49 eV along c.", "Up to 10 eV, the mean ε₂, smoothed, has 7 peaks, of which the lowest in energy and the most prominent are 3.6 at 4.1 eV, 5.3 at 5.0 eV, 5.6 at 6.1 eV and 6.3 at 6.5 eV.", "Spin–orbit coupling, which is left out, narrows the band gap by 0.05 eV, but hardly changes the least direct one."]}, "run_times": {"this_property": ["HSE06 single point with band energies (9 atoms, 81 k-points, bands at 6 k-points): 21 s on 16 vCPUs (AMD EPYC).", "r²SCAN single point with independent-particle optics, 2 runs (9 atoms, 150 k-points): 10 s (1 k-point for the optics, 24 empty bands) and 7.3 min (38 empty bands) on 4 vCPUs (AMD EPYC).", "Together these used 35 vCPU-minutes."]}}